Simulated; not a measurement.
{"formula": "Ba3Sn2P4", "space_group": "P2_1/c", "property": "point defect", "of": {"defect": "Sn vacancy", "site": ["Sn", "4e", 0.3542, 0.6203, 0.413]}, "method": {"name": "HSE06 supercell at one k-point, with the atoms held where r²SCAN+rVV10 left them after a search in PBEsol, and corrected for its size", "program": "VASP 6.6.1, with our DFT code for the band gap and the permittivities, and pydefect 0.10.1 for the correction"}, "notes": ["Charges from +4 to −4 were calculated, in a supercell of 108 atoms whose images lie 13.1 Å apart. There, at one mean-value k-point, away from Γ, VASP relaxed 30 defect structures with PBEsol, and then, with r²SCAN+rVV10, the best at each charge that the defect held. A relaxation stops, often at its first step in the second functional, once it is predicted to gain under 4 meV more in the first or 8 meV in the second, and that gain is counted. One that runs out of steps may have up to 50 meV left. The size correction (after Kumagai and Oba) uses a static permittivity of 16.8 to 18.2 by axis. Of two sites it is on the one that is lowest at a charge of 0, by 1.21 eV in PBEsol. Its other charges were started only there, and on another site its levels may differ.", "VASP then ran HSE06 on seven of the defect's structures and on the perfect cell, with the atoms held. Those are the states that were stable in r²SCAN or might become so, and the hybrid hasn't tested any other charge. The valence-band top is the perfect cell's highest level, moved by r²SCAN's step from its k-point to the true top, and the gap of 1.3 eV is HSE06's by our DFT code. These values leave out spin–orbit coupling, which hardly changes the ground state's gap."], "caution": "Some of these results are doubtful; see the notes after them.", "structure": {"cell": {"a": 7.906, "b": 19.331, "c": 7.878, "beta": 112.82}, "sites": [["Ba", "4e", 0.1813, 0.1955, 0.0515], ["Ba", "4e", 0.233, 0.0614, 0.5481], ["Ba", "4e", 0.2968, 0.688, 0.9302], ["Sn", "4e", 0.2276, 0.5055, 0.5542], ["Sn", "4e", 0.3542, 0.6203, 0.413], ["P", "4e", 0.0268, 0.5571, 0.7099], ["P", "4e", 0.0694, 0.6793, 0.1989], ["P", "4e", 0.4421, 0.1897, 0.8166], ["P", "4e", 0.4688, 0.072, 0.2811]], "relaxed_in": "r²SCAN+rVV10", "starting_structure": "a measured one from the Crystallography Open Database"}, "values": {"host_band_gap_eV": 1.34, "stable_charges": null, "transition_levels": [{"charges": "+2/0", "above_valence_band_eV": null, "below_conduction_band_eV": null}, {"charges": "0/-3", "above_valence_band_eV": null, "below_conduction_band_eV": null}, {"charges": "-3/-4", "above_valence_band_eV": 1.33, "below_conduction_band_eV": 0.02}]}, "ground_state": {"method": "r²SCAN+rVV10", "program": "our DFT code", "energy_above_hull_meV_per_atom": 0, "magnetic_order": "none"}, "notes_on_the_results": {"notes": ["As the Fermi level rises through the gap, the defect's charge seems to go from +2 to 0, then −3, then −4. (+2/0) isn't settled, and came out 1.06 eV above the valence-band top and 0.28 eV below the conduction-band bottom. It takes more than one electron at once (negative U), and there the charge +1 lies 0.21 eV higher by a hydrogen-like estimate. (0/−3) isn't settled: at a charge of −1, its hole might trap itself in so polar a crystal, and no distortion that would trap it was calculated. The charge of 0 may not be stable at all, since the state at a charge of −1 may lie lower. (−3/−4) lies 1.33 eV above the valence-band top and 0.02 eV below the conduction-band bottom.", "Counting from the valence-band top, the study from r²SCAN+rVV10's energies, in the same gap, has (+2/0) at 1.00 eV; (0/−2) unsettled at 1.02 eV; (−2/−3) at 1.04 eV; (−3/−4) at 1.33 eV.", "At a charge of 0, one P atom nearby moves 2.4 Å, into the empty site, and then has 1 P at 2.16 Å and 1 Sn at 2.59 Å. At a charge of +2, one P atom nearby moves 2.6 Å, into the empty site, and then has 2 P at 2.18 to 2.25 Å and 1 Sn at 2.65 Å. At a charge of −3, with one unpaired electron and 42% of the atoms' spin on one Sn, one Sn atom nearby moves 2.4 Å, into the empty site (so that the vacancy is then on that atom's site), and then has 3 P at 2.55 to 2.72 Å. At a charge of −4, one Sn atom nearby moves 2.2 Å, into the empty site (so that the vacancy is then on that atom's site), and then has 3 P at 2.66 to 2.93 Å.", "That near the conduction-band bottom, and at so high a charge, (−3/−4) may not lie in the gap at all, given the error of the correction for the cell's size.", "These further numbers aren't settled. By HSE06's own states, at +3, +2, +1, 0, −2, −3 and −4, (0/−3) lies 0.24 eV below the conduction-band bottom.", "At a charge of +2 it has in effect become P on Sn's site beside a vacancy of P. No barrier to that change was calculated, so a plain vacancy may persist, with other levels. At a charge of −3 and −4 the vacancy has moved from the site that is named to a neighbouring one, which may be of another kind. Only the nearest neighbours are listed, so longer bonds may be left out.", "The study in r²SCAN has these doubts, which the hybrid hasn't tested. Two or more of the vacancy's holes can bond the anions around it in many ways, and the search began from few of those. In our tests on cations' vacancies a wider one lowered some states by over 1 eV, and changed the stable charges of 25 of 38, mostly by adding a positive one low in the gap. So at the charges that hold that many holes the energy may be too high, and a stable charge or a level may be missing or wrong.", "The remaining notes are on the crystal's structure and ground state.", "At its size, the gap in r²SCAN+rVV10 is typically 20 to 40% too narrow, by our tests, and can be under half the real one."], "on_the_method": {"known_error": "This sort of defect wasn't checked systematically, but donors' levels deeper than 0.1 eV were 0.3 eV from measured ones on average, and anion vacancies' 0.5 eV."}}, "run_times": {"this_property": ["Our DFT code, r²SCAN single point (36 atoms, 10 k-points): 37 s on 4 vCPUs (AMD EPYC).", "Our DFT code, r²SCAN single point (36 atoms, 48 k-points): 29 s on 16 vCPUs (AMD EPYC).", "Our DFT code, r²SCAN single point with band energies, 3 runs (36 atoms, 10 k-points): from 17 s (bands at 10 k-points) to 42 s (bands at 43 k-points) on 16 vCPUs (AMD EPYC), summing to 78 s.", "Our DFT code, HSE06 single point with band energies (36 atoms, 6 k-points, bands at 3 k-points): 5.1 min on 32 vCPUs (AMD EPYC).", "Our DFT code, r²SCAN single point with band energies (36 atoms, 20 k-points, bands at 4 k-points): 21 s on 16 vCPUs (AMD EPYC).", "Our DFT code, r²SCAN DFPT Γ-point phonons, permittivity and Born charges with their ground state (36 atoms, 24 k-points, further k-points of its own for the field's response): 8.5 min on 16 vCPUs (AMD EPYC).", "pydefect, finite-size charge corrections, 40 runs: 2 to 4 s each on 4 vCPUs, summing to 98 s.", "Its runs, timed or not, include those on the perfect crystal, and the semilocal search for the defect's structures."]}}